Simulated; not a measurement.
{"material": "A free film of tetragonal (P4₂/nmc) HfO2 with (112) faces, 8 layers of cations thick, at its crystal's own lattice, with 3 × (HF taken up) on each face of the cell", "series": ["A free film of tetragonal (P4₂/nmc) HfO2 with (112) faces, 8 layers of cations thick, at its crystal's own lattice, with both faces ended alike. What changes is the ending.", "A free film of HfO2 with faces that come from the fluorite cube's {110}, 8 layers of cations thick, at its crystal's own lattice, with 3 × (HF taken up) on each face of the cell. What changes is the phase and its face.", "A free film of tetragonal (P4₂/nmc) HfO2 with (112) faces, 8 layers of cations thick, at its crystal's own lattice, with n × (HF taken up) on each face of the cell. What changes is the number n.", "A free film of a compound in the phase tetragonal (P4₂/nmc) with (112) faces, 8 layers of cations thick, at its crystal's own lattice, with 3 × (HF taken up) on each face of the cell. What changes is the compound."], "method": "Plane-wave PAW DFT in VASP 6.6.1, with static nuclei and a 600 eV cutoff, on a neutral periodic film of Hf16O32F6H6 with 14 Å of vacuum and a dipole correction. It was cut from the crystal's r²SCAN+rVV10 structure (indexed on a cell of 3.565, 3.565 and 5.157 Å at 90.0°, 90.0° and 90.0°), with a face of 5.042 × 7.212 Å at 90.0°. Energies are on a 2×1 k-mesh that is shifted off Γ. Levels are on a 2×2 one with Γ, which can miss a band's edge, and so are HSE06's energies, as differences from r²SCAN+rVV10's. One-shot HSE06 is HSE06's energy and levels on r²SCAN+rVV10's orbitals, without self-consistency. There is no vibrational energy, substrate or electrode. The learned potential PET-MAD, with an electrostatic term of ours, relaxed 883 arrangements of a face on 2 cuts of the crystal, with the inside held, and then 112 whole films. It also relaxed 15 starts made from the forms that like films take at another thickness or strain, in a smaller cell or in a like compound. With steps from PET-MAD, r²SCAN+rVV10 relaxed 8 structures, and this is the lowest that keeps the phase. The others ended +0.20, -0.42, -0.45, -0.56, -0.57, -1.00 and -1.40 eV from it. One that only DFT keeps may have little or no barrier against leaving its phase. No larger cell was searched, and no other phase unless this film or a like one fell into it. Every atom was free, with no symmetry. The other functionals' values are single points on that structure and on its crystal's. By our own marks, a film keeps its phase if at most a twentieth of its middle layers' bonds break, as few are new, and as vectors they lie within 0.3 Å of the crystal's on average, and keep 40% of the differences between their lengths. A bond that moves by over 1.2 Å counts as broken.", "known_errors": ["We have no measured energy for this sort of ending.", "The crystals' ionisation energies in HSE06, one-shot or self-consistent, against 9 from photoemission on oxides and GaN: 7% off on average (our mark is 10%), and 3 are too large in size; the changes between them are 71% off (mark 50%), and 24 of 27 go the right way. This missed our marks.", "A search with twice the effort, from another seed, found a lower form, by over 0.02 J/m², in 3 of 34 films with an ending or moved ions that keep their phase. The largest gain was 0.09 J/m², or 8% of their mean surface energy.", "The records give the forms so found, but a film with no such start may have missed as much.", "With hydrogen on the faces, the levels depend on which of several nearly tied arrangements is lowest. In 33 of our first 94 watered films with several forms, those within 0.1 eV of each other differed by over 0.5 eV in the vacuum's step, and by up to 1.9 eV, or 30% of an ionisation energy.", "In PBEsol, Quantum ESPRESSO's energies for each area differ from VASP's by 1.1% on average, in 82 of our bare films.", "On average over the 348 of our bare HfO2 films that had both, one-shot HSE06 differs from self-consistent HSE06 by 0.3% in the energy for each area, +0.05 eV (+0.6%) in the ionisation energy and +0.13 eV (+2.5%) in the gap.", "Another code, our DFT code, with its own PAW files, puts the polar, antipolar and tetragonal crystals' r²SCAN+rVV10 energies over the monoclinic's within 2.1 meV per cation of VASP's, and within 3.5%."], "doubts": ["Some of these results are doubtful; see the notes after them."], "thickness_at_the_crystal's_density_nm": 1.44, "r²SCAN+rVV10_phase": "Of the 96 bonds that its middle has as cut, it has broken 4, and it has made 0 new. As vectors they lie 0.18 Å from the crystal's, and have 117% of the differences between their lengths. The coordination there is 6.4. So it keeps its phase. It is only metastable, as another film that was found lies 1.40 eV a cell (88 meV per cation) lower in r²SCAN+rVV10, at the same lattice. Of the 96 bonds that that one's middle has as cut, it has broken 12, and it has made 0 new. As vectors they lie 0.51 Å from the crystal's, and have 125% of the differences between their lengths. The coordination there is 6.8. So it has left its phase, as it was cut. Of the compound's crystals that we calculated, each turned and strained to fit, the nearest to its middle is polar orthorhombic (Pca2₁), with the atoms a root-mean-square 0.05 Å off, and the next is rhombohedral (R3), at 0.28 Å.", "energies": {"about": "The film's energy over that of its crystal and the gases, for the area of its two faces, so it's their mean. The cell takes up 6 HF, as free molecules at 0 K.", "surface_energy_J_per_m2": {"r²SCAN+rVV10": -0.942, "r²SCAN": -1.074, "PBEsol": -0.957, "LDA": -1.127, "one-shot HSE06": -0.971}, "the_compound's_usual_phase": "monoclinic (P2₁/c)", "the_film's_energy_over_that_phase's_crystal_and_the_gases_meV_per_cation": {"r²SCAN+rVV10": -139.6, "r²SCAN": -157.3, "PBEsol": -136.8, "LDA": -205.1, "one-shot HSE06": -120.1}, "its_own_crystal's_part_of_that_meV_per_cation": {"r²SCAN+rVV10": 127.8, "r²SCAN": 147.5, "PBEsol": 134.8, "LDA": 114.6, "one-shot HSE06": 155.5}, "coverage": "8.25 × (HF taken up) per nm²", "energy_of_the_change_from_the_bare_film_eV": {"for": "each (HF taken up)", "r²SCAN+rVV10": -2.292, "r²SCAN": -2.2, "PBEsol": -2.013, "LDA": -2.299, "one-shot HSE06": -2.016, "methods_agree_on_the_sign": "yes"}}, "r²SCAN+rVV10_stress": {"about": "The film's stress beyond its crystal's, as the mean of its two faces. It's positive where a face would shrink, and x is along the cell's first axis.", "surface_stress_N_per_m": {"xx": -0.93, "yy": 0.56, "xy": -0.03}}, "levels_eV": {"the_top's_vacuum_over_the_bottom's": {"r²SCAN+rVV10": 0.01, "r²SCAN": 0.01, "PBEsol": 0.0, "LDA": 0.0}, "about_the_edges": "Against the vacuum beside each face. The film's own edges are its last filled and first empty levels, wherever in the film they lie. The crystal's edges are those of the bulk, placed by the mean potential at the middle layers' cations, so they leave out surface states and confinement.", "the_film's_own_edges": {"r²SCAN+rVV10": {"top": {"ionisation_energy": 7.81, "electron_affinity": 2.59}, "bottom": {"ionisation_energy": 7.8, "electron_affinity": 2.59}, "gap": 5.22}, "one-shot HSE06": {"top": {"ionisation_energy": 8.56, "electron_affinity": 2.06}, "bottom": {"ionisation_energy": 8.55, "electron_affinity": 2.05}, "gap": 6.5}}, "the_crystal's_edges": {"r²SCAN+rVV10": {"top": {"ionisation_energy": 7.93, "electron_affinity": 2.75}, "bottom": {"ionisation_energy": 7.92, "electron_affinity": 2.75}, "gap": 5.17}, "one-shot HSE06": {"top": {"ionisation_energy": 8.64, "electron_affinity": 2.29}, "bottom": {"ionisation_energy": 8.63, "electron_affinity": 2.28}, "gap": 6.35}}, "change_in_the_crystal's_ionisation_energy_from_the_bare_film_as_the_faces'_mean": {"r²SCAN+rVV10": 1.66, "one-shot HSE06": 1.67, "methods_agree_on_the_sign": "yes"}}, "r²SCAN+rVV10_structure": {"about": "Coordinations are Hoppe's effective ones, with their weighted bond lengths. An anion's charge is Bader's, with its hydrogens'. A face's anions are those down to 1.2 Å under its outer layer of cations.", "space_group_within_0.05_A": "P2_1", "its_cut_leaves_two_like_faces": true, "the_crystal": {"coordination": 6.8, "bond_A": 2.143, "bader_charge_e": 2.67, "anions": ["8 O on 4 cations at 2.21 Å, -1.34 e"]}, "layers_of_cations_from_the_top": {"coordination": [6.5, 6.0, 6.4, 6.4, 6.3, 6.4, 6.0, 6.5], "bond_A": [2.09, 2.099, 2.132, 2.127, 2.127, 2.132, 2.099, 2.09], "bader_charge_e": [2.72, 2.66, 2.67, 2.67, 2.67, 2.67, 2.66, 2.72]}, "spacings_between_them_A": [1.709, 1.916, 1.796, 1.84, 1.796, 1.917, 1.709], "their_changes_from_the_crystal's_percent": [-5.2, 6.3, -0.4, 2.1, -0.4, 6.3, -5.2], "each_face's_anions_and_any_foreign_ones_inside": {"top": ["2 F on 1 cation at 1.99 Å, -0.74 e", "1 F on 2 cations at 2.17 Å, -0.77 e", "2 O on 3 cations at 2.06 Å, -1.29 e", "1 OH on 2 cations at 2.14 Å, -0.66 e", "1 OH2 on 1 cation at 2.24 Å, +0.06 e"], "bottom": ["2 F on 1 cation at 1.99 Å, -0.74 e", "1 F on 2 cations at 2.17 Å, -0.77 e", "2 O on 3 cations at 2.06 Å, -1.29 e", "1 OH on 2 cations at 2.14 Å, -0.67 e", "1 OH2 on 1 cation at 2.24 Å, +0.06 e"]}, "cell_A": [[5.042, 0.0, 0.0], [0.0, 7.212, 0.0], [0.0, 0.0, 31.0]], "fractional_positions": {"H": "0.1344 0.0132 0.7736; 0.3633 0.8683 0.7646; 0.5742 0.1306 0.7397; 0.0721 0.2492 0.2604; 0.8607 0.5115 0.2355; 0.6315 0.3669 0.2264", "O": "0.1698 0.8845 0.7658; 0.5865 0.2073 0.7143; 0.7304 0.5689 0.6971; 0.0980 0.0701 0.6902; 0.6601 0.8693 0.6591; 0.2149 0.3727 0.6523; 0.1726 0.7743 0.6457; 0.7146 0.3065 0.6397; 0.2504 0.0940 0.5959; 0.7355 0.6138 0.5943; 0.2402 0.5483 0.5808; 0.7695 0.0515 0.5798; 0.2745 0.8443 0.5361; 0.7616 0.3498 0.5357; 0.2641 0.2897 0.5238; 0.7708 0.7888 0.5233; 0.2695 0.5911 0.4769; 0.7634 0.0901 0.4762; 0.2607 0.0299 0.4645; 0.7726 0.5352 0.4641; 0.2673 0.3283 0.4202; 0.7381 0.8312 0.4193; 0.2333 0.7657 0.4058; 0.7479 0.2861 0.4041; 0.2123 0.0732 0.3604; 0.6702 0.6056 0.3544; 0.7126 0.0071 0.3478; 0.1576 0.5104 0.3410; 0.5958 0.3096 0.3099; 0.2280 0.8108 0.3030; 0.0841 0.1724 0.2858; 0.6672 0.4955 0.2342", "F": "0.0388 0.2716 0.7639; 0.6754 0.8811 0.7494; 0.2003 0.5852 0.7195; 0.6977 0.7947 0.2806; 0.1728 0.4987 0.2507; 0.5346 0.1083 0.2362", "Hf": "0.9504 0.8112 0.7052; 0.9565 0.3362 0.7040; 0.4375 0.0985 0.6540; 0.4883 0.5887 0.6450; 0.9904 0.3168 0.5902; 0.0096 0.8260 0.5851; 0.5048 0.5696 0.5308; 0.5199 0.0699 0.5286; 0.0192 0.3098 0.4716; 0.0038 0.8104 0.4691; 0.5080 0.5536 0.4150; 0.4886 0.0632 0.4099; 0.9860 0.7909 0.3551; 0.9352 0.2813 0.3461; 0.4541 0.0436 0.2961; 0.4480 0.5686 0.2949"}}, "notes_on_the_results": {"doubts": ["Any faces with which it leaves its phase are passed over, so its faces needn't be those that it has at other thicknesses.", "The bare film that its change counts from is only metastable, 0.30 J/m² over one that has left the phase, in r²SCAN+rVV10.", "No barrier towards the lower film was calculated, so this one may only rest on a shoulder on the way there."]}, "run_times": ["a crystal's r²SCAN+rVV10 relaxation in VASP, with steps from PET-MAD, 6 runs (12 atoms): 264 to 519 s each on 8 vCPUs (AMD EPYC).", "a search of the faces with the learned potential PET-MAD, 6 runs (48 to 60 atoms): 199 to 642 s each on 16 vCPUs (AMD EPYC, Intel Xeon).", "a film's r²SCAN+rVV10 relaxation in VASP, with steps from PET-MAD, 20 runs (48 to 60 atoms): 359 to 2,251 s each on 16 vCPUs (AMD EPYC, Intel Xeon).", "relaxations with the learned potential PET-MAD, 8 runs (48 to 60 atoms): 45 to 169 s each on 8 vCPUs (AMD EPYC, Intel Xeon).", "a film's single points in VASP, in r²SCAN+rVV10, r²SCAN, PBEsol and the LDA, with Bader's charges by critic2, 2 runs (48 to 60 atoms): 530 to 878 s each on 16 vCPUs (AMD EPYC).", "a film's one-shot HSE06 single point in VASP, after one in r²SCAN+rVV10, 2 runs (48 to 60 atoms): 748 to 892 s each on 16 vCPUs (AMD EPYC).", "a crystal's single points in VASP, in r²SCAN+rVV10, r²SCAN, PBEsol and the LDA, with Bader's charges by critic2, 2 runs (12 atoms): 172 to 288 s each on 8 vCPUs (AMD EPYC, Intel Xeon).", "a crystal's one-shot HSE06 single point in VASP, after one in r²SCAN+rVV10, 3 runs (12 atoms): 135 to 157 s each on 8 vCPUs (AMD EPYC).", "a crystal's r²SCAN+rVV10 relaxation in VASP, with steps from PET-MAD, 3 runs (12 to 24 atoms): 415 to 482 s each on 16 vCPUs (AMD EPYC).", "a crystal's single points in VASP, in r²SCAN+rVV10, r²SCAN, PBEsol and the LDA, with Bader's charges by critic2 (12 atoms): 176 s on 16 vCPUs (AMD EPYC).", "a film's HSE06 single point in VASP, after one in r²SCAN+rVV10 (48 atoms): 4,043 s on 32 vCPUs (AMD EPYC).", "a crystal's HSE06 single point in VASP, after one in r²SCAN+rVV10 (12 atoms): 984 s on 32 vCPUs (AMD EPYC).", "a molecule's r²SCAN+rVV10 relaxation in VASP, and its single points in the other functionals (2 atoms): 496 s on 16 vCPUs (AMD EPYC)."]}